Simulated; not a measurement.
{"formula": "AcPaPt2Ge2", "space_group": "P-3m1", "property": "band gap", "method": {"name": "HSE06, without phonons or spin–orbit coupling, but for the values that name the coupling", "program": "dft", "known_error": "In our tests HSE06 closed several narrow gaps, of up to 0.3 eV, and an optical one of 0.75 eV. A zero can also be false where the real crystal has a lower symmetry."}, "notes": ["The remaining notes are on the crystal's structure and ground state.", "Few compounds of Pa have been made, so a missing competing phase is likelier than usual.", "DFT can miss strong correlation in the 5f bands of protactinium, so the real states at the Fermi level may be quite different."], "caution": "The crystal's structure or ground state is in some doubt; see the notes after the results.", "values": {"band_gap_eV": 0.0, "band_gap_with_spin_orbit_eV": 0.0}, "structure": {"cell": {"a": 4.393, "c": 7.983}, "sites": [["Ac", "1a", 0, 0, 0], ["Pa", "1b", 0, 0, 0.5], ["Pt", "2d", "1/3", "2/3", 0.2781], ["Ge", "2d", "1/3", "2/3", 0.7145]], "relaxed_in": "r²SCAN", "starting_structure": "a calculated one from the Alexandria database"}, "ground_state": {"method": "r²SCAN", "program": "dft", "energy_above_hull_meV_per_atom": 0, "band_gap_eV": 0.0, "band_gap_with_spin_orbit_eV": 0.0, "magnetic_order": "none"}, "notes_on_the_results": {"notes": ["The valence and conduction bands overlap, by at least 0.29 eV.", "When HSE06 is made self-consistent with spin–orbit coupling, any gap is still under 0.05 eV.", "The remaining notes are on the crystal's structure and ground state.", "The ground state's bands, in r²SCAN, touch or overlap only slightly, and that functional can close a real gap.", "Spin–orbit coupling takes the ground state's density of states at the Fermi level from 0.13 to 0.19 per eV per atom."]}, "run_times": {"this_property": ["HSE06 single point with band energies (6 atoms, 144 k-points, bands at 4 k-points): 4.3 min on 16 vCPUs (Intel Xeon).", "HSE06+SOC single point with band energies (6 atoms, 144 k-points, bands at 1 k-point): 97 min on 32 vCPUs (Intel Xeon).", "Together these used 53 vCPU-hours."]}}